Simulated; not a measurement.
{"formula": "Ba4Au2O", "space_group": "P2_1/m", "property": "band gap", "method": {"name": "HSE06, without phonons or spin–orbit coupling", "program": "dft", "known_error": "In our tests HSE06 closed several narrow gaps, of up to 0.3 eV, and an optical one of 0.75 eV. A zero can also be false where the real crystal has a lower symmetry."}, "notes": ["The calculation keeps the crystal's symmetry, so it could miss a gap that needs orbitals or charges to order, or atoms to pair."], "structure": {"cell": {"a": 7.669, "b": 7.974, "c": 9.015, "beta": 106.78}, "sites": [["Ba", "2e", 0.0544, 0.25, 0.3668], ["Ba", "2e", 0.0739, 0.25, 0.9157], ["Ba", "4f", 0.4765, 0.0131, 0.2486], ["Au", "2e", 0.7106, 0.25, 0.0482], ["Au", "2e", 0.7344, 0.25, 0.5618], ["O", "2e", 0.2539, 0.25, 0.1921]], "relaxed_in": "r²SCAN", "starting_structure": "a calculated one from the Alexandria database"}, "values": {"band_gap_eV": 0.0, "band_gap_with_spin_orbit_eV": null}, "ground_state": {"method": "r²SCAN", "program": "dft", "energy_above_hull_meV_per_atom": 33, "band_gap_eV": 0.0, "band_gap_with_spin_orbit_eV": 0.0, "magnetic_order": "none"}, "notes_on_the_results": {"notes": ["HSE06 with spin–orbit coupling wasn't run, since so plain a metal would have no gap with it either."]}, "run_times": {"this_property": ["HSE06 single point with band energies (14 atoms, 30 k-points, bands at 11 k-points): 29 s on 32 vCPUs (AMD EPYC)."]}}